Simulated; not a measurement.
{"formula": "Ca3Ir2Al2", "space_group": "Pbcm", "property": "relaxed structure and formation energy", "method": {"name": "r²SCAN", "program": "our DFT code", "known_error": "On alloys and other crystals with few anions or none in our tests, it missed measured formation enthalpies by 0.05 eV per atom and volumes by 1.5% on average. Its competing phases and elements may have used any of our builds. Put on one zero, their energies agreed within 0.13 meV per atom in nine of ten, but about one magnetic run in fifty ended in another state."}, "notes": ["A learned potential took the relaxation's first steps, and DFT finished it. No distortion of lower symmetry was looked for, except any that an order of spins or orbitals brings, so the crystal may be unstable against one.", "The values with spin–orbit coupling rest on a further run, with no atom moved. All the others leave it out. In our tests on six compounds, our DFT code and VASP differed by 0.01 eV per atom on average in the coupling's effect on the formation energy.", "The hull is built from a list of measured and predicted phases of these elements, in the same method. Most of those were relaxed by a learned potential and then loosely by DFT, which in a few left the potential's cell as it was.", "In our tests the cohesive energies of 22 transition metals missed by 0.4 eV per atom on average, and a compound carries its elements' errors in proportion.", "The states at the Fermi level are averaged over about 0.1 eV.", "A label such as Ca1 counts that element's sites, in the structure's order.", "The formation energy is relative to fcc Ca, fcc Ir and fcc Al.", "Our list of phases has no other structure of this formula, so none was compared."], "structure": {"cell": {"a": 5.894, "b": 7.729, "c": 13.823}, "sites": [["Ca", "4d", 0.1232, 0.2381, 0.25], ["Ca", "8e", 0.3597, 0.6054, 0.5946], ["Ir", "8e", 0.1444, 0.5263, 0.0925], ["Al", "4c", 0.0866, 0.25, 0], ["Al", "4d", 0.3339, 0.5827, 0.25]], "relaxed_in": "r²SCAN", "before_relaxation": {"source": "a calculated one from the Alexandria database", "space_group": "Pbcm", "cell": {"a": 5.897, "b": 7.786, "c": 13.895}, "sites": [["Ca", "4d", 0.1237, 0.2391, 0.25], ["Ca", "8e", 0.3597, 0.6054, 0.5952], ["Ir", "8e", 0.1445, 0.5266, 0.0929], ["Al", "4c", 0.0889, 0.25, 0], ["Al", "4d", 0.336, 0.5847, 0.25]]}}, "values": {"formation_energy_eV_per_atom": -0.617, "energy_above_hull_meV_per_atom": 30, "cohesive_energy_eV_per_atom": 4.57, "band_gap_eV": 0.0, "states_at_fermi_level_per_eV_per_atom": 0.42, "unenhanced_sommerfeld_coefficient_mJ_per_K2_per_mol_of_atoms": 1.0, "density_g_per_cm3": 5.89, "volume_Å3_per_atom": 22.49, "magnetic_order": "none", "formation_energy_with_spin_orbit_eV_per_atom": -0.6, "band_gap_with_spin_orbit_eV": 0.0, "states_at_fermi_level_with_spin_orbit_per_eV_per_atom": 0.45, "dimensions_of_bonding": 3, "is_polar": false, "nearest_neighbours_Å": {"Ir–Al": 2.49, "Ca–Al": 2.94, "Ca–Ir": 2.95}, "neighbours": {"Ca1": "5 Al (2 at 2.94 to 2.95 and 3 at 3.42 to 3.46 Å), 4 Ir (2 at 3.12 and 2 at 3.15 Å) and 4 Ca (2 at 3.69 and 2 at 3.76 Å)", "Ca2": "4 Ir at 2.95 to 3.14 Å, 5 Al at 3.14 to 3.69 Å and 4 Ca at 3.44 to 3.76 Å", "Ir": "3 Al (1 at 2.49, 1 at 2.51 and 1 at 2.54 Å), 6 Ca at 2.95 to 3.15 Å and 1 Ir at 3.10 Å", "Al1": "4 Ir (2 at 2.51 and 2 at 2.54 Å) and 8 Ca at 3.14 to 3.69 Å", "Al2": "2 Ir at 2.49 Å (122° apart) and 7 Ca at 2.94 to 3.42 Å"}, "shortest_distances_of_other_pairs_Å": {"Al–Al": 4.0}, "lowest_mixture_of_other_formulas": [{"formula": "CaIrAl", "space_group": "P4/nmm", "share_of_atoms": 0.643, "formation_energy_eV_per_atom": -0.751, "structure_is_from": "our own calculations"}, {"formula": "Ca5Ir", "space_group": "Pnma", "share_of_atoms": 0.214, "formation_energy_eV_per_atom": -0.237, "structure_is_from": "the Materials Project"}, {"formula": "CaIrAl2", "space_group": "Pnma", "share_of_atoms": 0.143, "formation_energy_eV_per_atom": -0.79, "structure_is_by_analogy": true}], "energy_above_that_mixture_meV_per_atom": 30}, "notes_on_the_results": {"notes": ["No lower state came from starting with parallel or opposed spins."]}, "run_times": {"relaxation_and_ground_state": ["The learned potential PET-MAD, first guess at the structure, which DFT may not use (28 atoms): 10 s on 4 vCPUs (AMD EPYC).", "Our DFT code, r²SCAN single point (28 atoms, 18 k-points, spin-polarised): 93 s on 4 vCPUs (Intel Xeon).", "Our DFT code, r²SCAN single point, 10 runs: from 13 s (28 atoms, 64 k-points, light settings) to 47 s (56 atoms, 32 k-points, spin-polarised, light settings) on 16 vCPUs, summing to 4.8 min.", "Our DFT code, r²SCAN relaxation (28 atoms, 60 k-points, 5 steps): 23 s on 16 vCPUs (Intel Xeon).", "Our DFT code, r²SCAN single point with band energies (28 atoms, 105 k-points, bands at 88 k-points): 32 s on 16 vCPUs (AMD EPYC).", "Our DFT code, r²SCAN single point with density of states (28 atoms, 32 k-points, 256-point k-mesh for the density of states): 40 s on 16 vCPUs (Intel Xeon).", "Our DFT code, r²SCAN+SOC single point with density of states (28 atoms, 32 k-points, 256-point k-mesh for the density of states): 2.1 min on 16 vCPUs (Intel Xeon).", "Together these used 2.4 vCPU-hours."]}}